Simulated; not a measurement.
{"title": "A matched pair for the selective deposition of Ru: Ru(EtCp)(dmpd), with no inhibitor, on Ru(0001) and on hydroxylated Si₃N₄", "precursor": "Ru(EtCp)(dmpd) [(2,4-dimethylpentadienyl)(ethylcyclopentadienyl)ruthenium]", "co-reactant": "H₂ [hydrogen]", "series": ["Selective deposition: each precursor, with no inhibitor, on two surfaces. The first is bare Ru(0001), and the second is β-Si₃N₄(0001) with 6.0 OH and 6.0 NH per nm²", "Selective deposition: Ru(EtCp)(dmpd) [(2,4-dimethylpentadienyl)(ethylcyclopentadienyl)ruthenium], with no inhibitor, on two surfaces. The first is bare Ru(0001), and the second is each member in turn"], "method": "Plane-wave PAW DFT, on periodic slabs. Learned potentials quenched any glass and proposed the poses and paths, and r²SCAN+rVV10 refined the lowest, so it gives the structures, bond lengths and charges. The other functionals' energies are single points on those structures, with hybrids only where the slab has a gap. A lower pose or path may exist, and only a few sorts of first reaction were searched.", "known_errors": "Such calculations failed our test of whether they predict a measured selectivity. A kinetic rule, which we fixed beforehand, turned their energies into a call of growth on one surface, on the other, or with no selectivity. It was right for 22 of 50 published cases (44%), where always saying “no selectivity” is right for 25. Of the 25 selective cases it got 6 and had 3 backwards, and it called 9 of the other 25 selective. Where all the functionals agreed it was right for 19 of 38. On 24 further cases it got 11, as does that same guess. This tests the slabs, the energies and that rule together, and says nothing of any one energy's accuracy. The simpler comparisons of rates that are given here weren't tested themselves, and neither they nor the methods' agreement should be read as a forecast of whether or where a film grows. Each surface is one small, ideal patch, which is taken to stay as it is. A rate is that of the most reactive site that was found, however scarce, so a face with few such sites can seem as reactive as one with many. Steps, grain boundaries, dirt, later reactions, the precursor's decomposition in the gas and the growth of nuclei are left out, so a ratio of first steps' rates isn't a film's selectivity. This method's transition states missed our check against measurements: r²SCAN+rVV10 put 18 of 19, mostly of small molecules on silicon and metals, lower against the gas than experiments do, and was off by 0.38 eV on average (76% of their mean size, or 3.7 decades in a rate at 250 °C), and rev-vdW-DF2 by 0.30 eV (59%). A second check judged r²SCAN+rVV10's mean errors by pass marks that we fixed beforehand. Its measurements are mostly of small molecules, and its desorptions mostly of weakly bound ones, near 200 K. The 55 free-energy barriers to desorption from metals were 22% off, mostly too high, which passes, but is no better than guessing one value for all (rev-vdW-DF2 was 30% off, mostly too low, and misses). Without Au and Ag r²SCAN+rVV10's error is 32%, which would miss. The 31 on bare oxides and graphite were 18% off, which passes (rev-vdW-DF2 was 29% off, and misses). The 20 prefactors of desorption were 1.5 decades off, mostly too high, which only just passes, but is no better than guessing one value for all. The 16 free-energy barriers to a first reaction on metals were 26% off, mostly too low, which misses (rev-vdW-DF2 was 26% off, mostly too low, and misses). The 14 free-energy barriers to a layer's decomposition on metals were 51% off, mostly too high, which misses, and is no better than guessing one value for all (rev-vdW-DF2 was 50% off, and misses). The worst was four times too high, in a perfect layer that left its fragments no free site, and 3 more layers gave no value. The 10 chances that a precursor reacts at a collision were 4.2 decades off, too high in 8, which misses, and is no better than guessing one value for all (rev-vdW-DF2 was 4.0 decades off, too high in 8, and misses). About half of those references are our estimates from the dose that saturates a face, whereas the calculation is for its best site. The 12 chances that H₂ or CH₄ reacts at a collision with a metal were 1.6 decades off, too high in 12, which passes (rev-vdW-DF2 was 1.0 decades off, too high in 10, and passes). The 43 full layers' densities were 27% off, which misses. On metals the outcome was right for 42 of 43 molecules that react on heating, and 18 of 27 that leave whole, which misses. Another 5 of its slowest cases hadn't ended. No rate was checked for a precursor of Mo, Ru or Hf, on a native oxide, or for any precursor on a layer. The hydroxylated Si₃N₄ slab isn't in its lowest form. The values here count from the slab as it was prepared, unless they say otherwise.", "definitions": "Energies are electronic ones, in eV, with no zero-point term. A binding energy, a top and a reaction energy count from the surface and the molecule apart, and are negative where they lie lower. A reaction's top is its highest saddle, or what stands in for one, and its products may lie higher still. Its barrier is that top above the whole molecule's bound state, as it's given. No barrier was searched between that state and the gas or a path's start, so the desorption barrier is taken as the binding's size. A reaction's values are those of the site where its path was followed, and its product may lie lower at another. A table of the fastest reaction's rates takes each method's own fastest at each temperature. A star marks what is bound to the surface, and ·H a molecule or ligand that has taken up a hydrogen.", "rates": {"about": "Rates are by transition-state theory, from each named method's energies on r²SCAN+rVV10's structures, with a value for each temperature. The spread is the range of the methods' logarithms. rev-vdW-DF2 and optB88-vdW are close kin, so their agreement shows little. Gases are ideal, with their translation, rigid rotation, symmetry number and spin. Calculated vibrations are r²SCAN+rVV10's harmonic ones, of the whole molecule and of the surface's light atoms that it engages. A small imaginary one counts as real, and any under 50 cm⁻¹ is raised to that. Estimated vibrations come from a rule of ours, which turns a gas's rigid motions into soft vibrations and is fitted to calculated ones, so their prefactors are only typical ones. On 919 calculated states, most of them outside that fit, it misses the free energy's thermal part by 12% on average (about 13-fold in a rate at 280 °C), and by far more with bulky ligands, so it's shifted to match a like calculated state where there is one. Where H₂ meets a precursor's fragment, the estimate for a top or an added product is instead the median of the like calculated ones, which misses those by 7% on average. Every site is taken to cover 0.2 nm², to match the calculated one, to ignore its neighbours and to trap each molecule that strikes it while it's empty. Desorption follows from that by detailed balance. “At once” marks a constant over kT/h, about 10¹³ s⁻¹, where this theory fails and no spread is given. A reaction's rate is how fast an unreacted site is converted for good, if that were its only reaction. A product can fall back until its by-product leaves, or until a further step uses it up, which is assumed to take a second. Only the time that a site spends unreacted is counted, so a rate can exceed that step's. An H atom that splits off an arriving molecule on a metal is assumed not to return. The rate includes the wait for a molecule, so it can't exceed the collisions, and methods that all reach that limit may still differ on the barrier. Tunnelling, other conformers and a weakly bound molecule's free gliding are left out, so the spread isn't the whole error. These are single steps on an ideal face, and not rates of growth.", "celsius": [150, 250, 350], "pressures_Pa": {"precursor": 10, "co-reactant": 100}}, "surfaces": {"Ru(0001)": {"is": "bare Ru(0001)", "work_function_eV": {"r²SCAN+rVV10": 5.15}}, "hydroxylated Si₃N₄": {"is": "β-Si₃N₄(0001) with 6.0 OH and 6.0 NH per nm²", "note": "The crystal's own narrow channels run straight through the slab, to its held back. Its lowest empty level lies at its back.", "slab's_band_edges_from_the_vacuum_eV": {"r²SCAN+rVV10": {"highest_filled": -6.61, "lowest_empty": -1.92}, "HSE06-D3(BJ)": {"highest_filled": -7.25, "lowest_empty": -2.17}}}}, "precursor_on_the_clean_surfaces": {"Ru(0001)": {"doubts": ["Some of these results are doubtful; see the notes after them."], "whole_molecule": {"shortest_distances_Å": {"its Ru to the face's Ru": 2.6, "its C to the face's Ru": 2.1}, "its_most_stretched_bond": "Ru–C, by 100%", "bader_charge_of_the_bound_molecule_e": -0.73, "binding_energy_eV": {"r²SCAN+rVV10": -3.23, "rev-vdW-DF2": -2.71, "optB88-vdW": -2.52, "spread": "0.71 eV (22%)"}, "vibrations": "calculated", "desorption": {"log10_prefactor_per_second_at_250_C": 19.5, "log10_rate_constant_per_second": {"r²SCAN+rVV10": [-21.1, -13.4, -8.1], "rev-vdW-DF2": [-14.9, -8.3, -3.9], "optB88-vdW": [-12.7, -6.5, -2.3], "spread": [8.4, 6.9, 5.8]}}}, "fastest_reaction_by_r²SCAN+rVV10_at_250_C": {"equation": "Ru(EtCp)(dmpd) → C₁₄H₁₉Ru* + H*, by C–H scission", "doubts": ["Its top is the highest structure on the lowest way through all that DFT's search calculated, and may be no true saddle.", "Some of these results are doubtful; see the notes after them."], "sort": "scission of one of its C–H bonds", "lengths_at_its_top_Å": {"C–H, parting": 1.54}, "bader_charge_of_the_gas's_atoms_at_its_end_e": -1.09, "barrier_eV": {"r²SCAN+rVV10": 0.22, "rev-vdW-DF2": 0.22, "optB88-vdW": 0.28, "spread": "0.06 eV (27%)"}, "top_eV": {"r²SCAN+rVV10": -3.01, "rev-vdW-DF2": -2.49, "optB88-vdW": -2.24, "spread": "0.77 eV (26%)"}, "reaction_energy_eV": {"r²SCAN+rVV10": -3.53, "rev-vdW-DF2": -2.98, "optB88-vdW": -2.74, "spread": "0.79 eV (22%)"}, "vibrations": "calculated", "log10_prefactor_per_second_at_250_C": 13.0, "notes_on_the_results": {"doubts": ["An approximate top stands in for its transition state, so its rate is rough."]}}, "log10_rate_of_the_fastest_reaction_per_site_per_second": {"r²SCAN+rVV10": [4.2, 4.1, 4.1], "rev-vdW-DF2": [4.2, 4.1, 4.1], "optB88-vdW": [4.2, 4.1, 4.1], "spread": [0.0, 0.0, 0.0]}, "notes_on_the_results": {"doubts": ["The bound molecule comes within 2.5 Å of its periodic image, so its energy includes that contact.", "The bound molecule has a bond far longer than in the gas (Ru–C, by 100%), so it's only loosely called whole. Its binding, and the barriers that count from it, are those of a molecule that has already opened or partly come apart."]}}}, "co_reactant_on_the_clean_surface": {"Ru(0001)": {"doubts": ["Some of these results are doubtful; see the notes after them."], "whole_molecule": {"shortest_distances_Å": {"its H to the face's Ru": 1.7}, "its_most_stretched_bond": "H–H, by 28%", "bader_charge_of_the_bound_molecule_e": -0.07, "binding_energy_eV": {"r²SCAN+rVV10": -0.68, "rev-vdW-DF2": -0.51, "optB88-vdW": -0.43, "spread": "0.25 eV (37%)"}, "vibrations": "calculated", "desorption": {"log10_prefactor_per_second_at_250_C": 14.7, "log10_rate_constant_per_second": {"r²SCAN+rVV10": [7.1, 8.5, 9.5], "rev-vdW-DF2": [9.1, 10.2, 10.9], "optB88-vdW": [10.1, 11.0, 11.6], "spread": [3.0, 2.5, 2.1]}}}, "fastest_reaction_by_r²SCAN+rVV10_at_250_C": {"equation": "H₂ → H* + H*", "doubts": ["Some of these results are doubtful; see the notes after them."], "sort": "scission of its H–H bond", "lengths_at_its_top_Å": {"H–H, parting": 1.17}, "bader_charge_of_the_gas's_atoms_at_its_end_e": -0.56, "barrier_eV": {"r²SCAN+rVV10": 0.02, "rev-vdW-DF2": 0.03, "optB88-vdW": 0.04, "spread": "0.02 eV"}, "top_eV": {"r²SCAN+rVV10": -0.66, "rev-vdW-DF2": -0.48, "optB88-vdW": -0.38, "spread": "0.28 eV (42%)"}, "reaction_energy_eV": {"r²SCAN+rVV10": -1.38, "rev-vdW-DF2": -1.17, "optB88-vdW": -1.04, "spread": "0.34 eV (25%)"}, "vibrations": "calculated", "notes_on_the_results": {"doubts": ["By r²SCAN+rVV10 at 250 °C its H could return within a second, so its rate holds only if that H is carried off."]}}, "log10_rate_of_the_fastest_reaction_per_site_per_second": {"r²SCAN+rVV10": [6.3, 6.2, 6.2], "rev-vdW-DF2": [6.3, 6.2, 6.2], "optB88-vdW": [6.3, 6.2, 6.2], "spread": [0.0, 0.0, 0.0]}, "notes_on_the_results": {"doubts": ["The bound molecule has a bond far longer than in the gas (H–H, by 28%), so it's only loosely called whole."]}}}, "co_reactant_on_what_the_precursor_leaves_at_250_C": {"hydroxylated Si₃N₄": {"the_fragment": "It's the product of O–H* + Ru(EtCp)(dmpd) → O–Ru(EtCp)* + Hdmpd. The fragment is taken as given. By r²SCAN+rVV10 at 250 °C and 10 Pa it forms at 10^-6.3 s⁻¹ for each site. That first reaction has doubts of its own. An atom that is called the face's may be the fragment's.", "cell": "1.50 nm², 166 atoms before the gas, 1×1 k-points and 540 eV", "whole_molecule": {"shortest_distances_Å": {"its H to the face's Ru": 1.71}, "its_most_stretched_bond": "H–H, by 19%", "bader_charge_of_the_bound_molecule_e": -0.04, "binding_energy_eV": {"r²SCAN+rVV10": -0.45, "rev-vdW-DF2": -0.35, "optB88-vdW": -0.34, "HSE06-D3(BJ)": -0.42, "ωB97M-V": -0.44, "spread": "0.11 eV (24%)"}, "vibrations": "calculated", "desorption": {"log10_prefactor_per_second_at_250_C": 15.5, "log10_rate_constant_per_second": {"r²SCAN+rVV10": [11.2, 12.0, 12.6], "rev-vdW-DF2": [12.4, 13.0, "at once"], "optB88-vdW": [12.6, "at once", "at once"], "HSE06-D3(BJ)": [11.6, 12.4, 12.9], "ωB97M-V": [11.3, 12.7]}}}, "fastest_reaction_by_r²SCAN+rVV10_at_250_C": {"equation": "Ru(EtCp)* + H₂ → RuH(EtCp)* + H*, with that H on an atom that held the fragment", "doubts": ["Some of these results are doubtful; see the notes after them."], "sort": "scission of its H–H bond across the fragment's bond to the face", "lengths_at_its_top_Å": {"H–H, parting": 1.1, "H–O, forming": 1.28, "Ru–H, forming": 1.71}, "bader_charge_of_the_gas's_atoms_at_its_end_e": 0.26, "barrier_eV": {"r²SCAN+rVV10": 1.03, "rev-vdW-DF2": 1.01, "optB88-vdW": 1.04, "HSE06-D3(BJ)": 1.02, "ωB97M-V": 1.09, "spread": "0.08 eV (8%)"}, "top_eV": {"r²SCAN+rVV10": 0.57, "rev-vdW-DF2": 0.66, "optB88-vdW": 0.7, "HSE06-D3(BJ)": 0.6, "ωB97M-V": 0.64, "spread": "0.13 eV (23%)"}, "reaction_energy_eV": {"r²SCAN+rVV10": -0.1, "rev-vdW-DF2": 0.04, "optB88-vdW": 0.07, "HSE06-D3(BJ)": -0.14, "ωB97M-V": -0.19, "spread": "0.26 eV (260%)"}, "vibrations": "calculated", "log10_prefactor_per_second_at_250_C": 12.9, "notes_on_the_results": {"doubts": ["By r²SCAN+rVV10 at 250 °C its product mostly falls back, so its rate rests on the assumed further step, and would be higher if that is quicker."]}}, "log10_rate_of_the_fastest_reaction_per_site_per_second": {"r²SCAN+rVV10": [-10.4, -10.3, -10.3], "rev-vdW-DF2": [-11.7, -11.4], "optB88-vdW": [-12.4, -11.9, -11.6], "HSE06-D3(BJ)": [-10.0, -10.0, -10.0], "ωB97M-V": [-9.4, -9.5, -9.5]}, "other_reactions": [{"equation": "Ru(EtCp)* + H₂ → RuH* + EtCpH", "doubts": ["Some of these results are doubtful; see the notes after them."], "r²SCAN+rVV10": {"top_eV": 0.92, "reaction_energy_with_the_by_product_in_the_gas_eV": 3.69, "the_same_with_the_product_settled_to_a_lower_form_which_the_rates_do_not_use_eV": 2.54}, "notes_on_the_results": {"doubts": ["At 250 °C its product mostly falls back.", "Another proposed path, which might be lower, came to nothing in DFT."]}}]}}, "comparison": {"about": "These are calculated steps on ideal slabs, and no forecast of whether or where a film grows, even where the methods agree. A rule that we built on such steps called 22 of 50 published cases of selective deposition rightly (44%), where always saying “no selectivity” gets 25. What follows comes from the same states as the rates above. The precursor's uptake is how often an empty site gains it for at least a second. Where the bound molecule stays that long, every collision is assumed to count, less any that a calculated saddle before that state turns back. Otherwise it's the collisions times the chance of its likeliest reaction that leaves its central atom there. It has a range where a product can fall back or carry that atom off, or where the whole molecule, if it ignored its neighbours, would fill most sites but leaves within a second, as the further step that uses that state up takes a second or no time. Where r²SCAN+rVV10 has a by-product leave within that second, its calculated exit is the further step, and gives no range.", "log10_of_the_precursor's_uptake_on_Ru(0001)_over_that_on_hydroxylated Si₃N₄": {"r²SCAN+rVV10": [13.3, 10.4, 8.4], "rev-vdW-DF2": [12.8, 10.0, 8.2], "optB88-vdW": [9.7, 7.5, 6.0], "spread": [3.6, 2.9, 2.4]}, "at_250_C": "By r²SCAN+rVV10, on Ru(0001) the precursor binds by 3.2 eV and stays, and is assumed to be taken up at every collision, which is an upper limit, as any barrier on its way in is left out. On Ru(0001) its bound state already has a bond far longer than in the gas, and so is partly reacted. On hydroxylated Si₃N₄ the precursor is taken up by reacting (O–H* + Ru(EtCp)(dmpd) → O–Ru(EtCp)* + Hdmpd), at about 10^-6 s⁻¹. On hydroxylated Si₃N₄ that reaction may have an easier way than the one that is given, so the rate may be too low. Its calculated uptake is at least tenfold faster on Ru(0001) by all 3 methods."}}